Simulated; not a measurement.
{"material": "amorphous SiO₂/largely crystalline HfO₂ with an oxide layer of 75% P and 25% Po", "family": "dipole layers between amorphous silica and largely crystalline hafnia", "design": {"dopant": "P", "codopant": "Po", "share": 25}, "added_cations_1e14_per_cm2": {"P": 5.44, "Po": 1.81}, "method": "Learned potentials made this structure. NEP89 quenched the two films, and PET-MAD relaxed them, and then, with every mass set to 25 u, melted the middle of the stack at 5000 K, held it at 3200 K for 4.5 ps, cooled it to 1400 K in 9 ps and then to 100 K, and relaxed it. r²SCAN at 500 eV (PAW, Γ point, dipole correction) then relaxed it for up to 12 steps, towards 0.12 eV/Å. Atoms tagged 0 stayed where the potentials put them, and those tagged 2 moved as one body. The undoped stacks' and crystalline oxides' values were calculated beforehand in the DFT code, with the same PAW files. A threshold shift is the vacuum step of a blank, which is the same stack with a layer of HfO₂, less this stack's. In trials with P alone, no chain of bonds joined the silica to the hafnia in 3 of 16 cells. The shift of such a cell is that of two separate faces with the oxide between them, and not of a bonded gate stack.", "check_against_measurements": "This method missed its check: for six elements, differences between mean shifts were 0.32 V off, where 0.25 was allowed and predicting no change gives 0.44. That supports a large change's direction, and not its size. The other quantities are unchecked. No measured shift was compared for P. No measured shift was compared for Po.", "limits": "There is no silicon channel, gate metal or fixed charge, and the layer was put at the interface by hand. The potentials have no explicit long-range electrostatics. PET-MAD's energies favour large dipoles more than r²SCAN's do, so it probably exaggerates differences between layers. The slab's free faces can set its gap. The melt's height is fixed by an assumed volume for each oxide, which the added thickness mostly repeats.", "note": "This is one small glass. Its step scatters from glass to glass by 0.6 to 1.2 V, depending on the layer, so only the mean of many is a prediction. A state's shares are as the DFT code divides it among the atoms, and another division would give other shares.", "zero_of_the_shifts": "The blank only adds HfO₂ to HfO₂, which should shift nothing, yet its vacuum step lies 0.26 ± 0.05 V from that of the stack with no layer, for an unknown cause. So the zero of these shifts is unsure by about that much, and those from the blank were mostly more negative than the measured ones.", "threshold_shift_of_all_cells_V": {"mean": -1.216, "standard_error": 0.086, "cells": 121, "mean_from_the_stack_with_no_layer": -0.967}, "r2SCAN": {"vacuum_step_hafnia_less_silica_eV": 1.63, "slab_gap_eV": 1.704, "highest_filled_state_shares": {"O": 0.96, "Si": 0.0, "Hf": 0.04, "P": 0.0, "Po": 0.0}, "lowest_empty_state_shares": {"O": 0.45, "Si": 0.01, "Hf": 0.0, "P": 0.02, "Po": 0.51}, "threshold_shift_V": -2.636, "largest_force_left_eV_per_angstrom": 0.101, "dopants": {"P": {"effective_coordination_number": 3.91, "oxygen_bond_angstrom": 1.537, "share_of_its_oxygens_on_Si": 0.17, "share_of_its_oxygens_on_Hf": 0.52}, "Po": {"effective_coordination_number": 4.86, "oxygen_bond_angstrom": 2.143, "share_of_its_oxygens_on_Si": 0.4, "share_of_its_oxygens_on_Hf": 0.0}}, "Si_O_Si_bridges": 43, "oxygens_on_one_Si": 10, "O_O_bonds": 0}, "structure_from_the_learned_potentials": {"cell_angstrom": [10.5, 10.5, 30.0], "elements": "O Si O Si O O O O O O Si O Si O O O O Si O Si O O O Si O O Si O O O O Si Si Si O O Si O Si O O O O O O O Si Si Si O Si O Si Si O Si O O O O Si O Si Si O O O O O O Si O O Hf O O Hf Hf Hf Hf O Hf O O Hf O Hf Hf Hf Hf O Hf O O O Hf O O Hf Hf O O O O O O O O O O O Hf Hf O O O O O Hf O Hf Hf O Hf Hf O O O Hf O O O O O O O Hf O O O O O O O O P P O O P Po O O O O O O O O O O O O P Po O P O O P O", "tags": "011100111010010010100100011001100000111000110001110100000111101111111011211212222112122221111221122112222122121211212221211211122221121111121211111111111111111111111111111", "positions_angstrom": [[3.092, 1.121, 7.504], [2.546, 10.115, 10.972], [5.317, 5.622, 9.735], [7.566, 10.207, 10.684], [2.183, 6.984, 5.713], [3.866, 6.94, 7.753], [1.596, 2.208, 9.488], [0.21, 6.38, 10.43], [3.733, 9.083, 11.341], [9.058, 6.115, 8.422], [5.814, 0.229, 13.158], [5.565, 9.463, 7.346], [1.804, 0.98, 8.469], [0.522, 4.415, 8.72], [3.583, 2.873, 5.69], [0.832, 9.074, 6.351], [8.853, 9.917, 11.672], [8.568, 6.41, 6.912], [2.069, 10.197, 9.446], [7.041, 9.083, 7.907], [3.903, 4.361, 7.987], [2.58, 8.435, 13.663], [1.005, 6.893, 8.024], [4.42, 4.039, 6.473], [9.868, 6.897, 6.022], [7.006, 0.115, 14.28], [5.851, 4.513, 10.802], [9.535, 0.22, 5.343], [8.294, 2.97, 7.972], [9.604, 2.841, 10.288], [6.294, 10.297, 11.697], [8.001, 0.454, 5.876], [0.483, 0.132, 6.078], [3.167, 1.306, 5.899], [6.786, 10.088, 5.138], [8.024, 4.979, 6.289], [1.574, 5.712, 10.998], [4.886, 7.254, 12.69], [7.201, 1.335, 15.501], [7.524, 7.674, 7.154], [7.779, 2.079, 5.697], [0.487, 0.898, 7.525], [7.212, 9.091, 9.534], [7.896, 10.269, 19.18], [7.997, 10.326, 7.405], [5.934, 3.531, 6.679], [3.774, 6.914, 6.109], [8.151, 2.648, 9.564], [0.588, 3.353, 9.938], [4.73, 9.702, 13.742], [7.532, 3.424, 6.621], [7.813, 1.034, 16.904], [3.947, 5.738, 8.86], [5.308, 9.598, 5.749], [4.627, 8.132, 5.397], [0.841, 7.464, 6.5], [4.285, 0.281, 5.331], [7.714, 1.136, 9.932], [3.08, 3.102, 13.222], [3.045, 1.087, 11.463], [3.889, 2.367, 12.075], [4.343, 5.45, 5.645], [0.054, 5.956, 8.881], [4.039, 8.574, 12.856], [7.101, 3.687, 10.206], [6.411, 5.326, 12.1], [1.227, 4.142, 11.242], [2.782, 5.864, 9.967], [5.68, 1.842, 15.589], [1.712, 0.873, 5.266], [6.36, 6.663, 13.038], [4.646, 3.408, 11.078], [3.716, 3.116, 22.855], [3.886, 2.476, 14.96], [4.524, 2.53, 18.654], [8.916, 8.362, 24.81], [1.596, 8.535, 19.496], [10.213, 3.111, 24.438], [2.302, 8.364, 23.337], [4.965, 3.112, 24.44], [6.437, 10.112, 23.048], [6.645, 8.586, 19.489], [2.769, 6.742, 19.304], [8.966, 6.611, 22.852], [6.555, 1.25, 19.585], [8.916, 1.364, 24.81], [10.213, 6.611, 24.438], [10.214, 10.111, 24.439], [7.55, 1.362, 23.334], [1.283, 5.295, 19.751], [2.467, 8.553, 21.269], [3.674, 2.939, 20.792], [5.036, 8.386, 20.907], [8.965, 10.11, 22.852], [3.667, 8.364, 24.813], [6.113, 4.777, 18.769], [2.4, 0.973, 14.957], [3.667, 4.868, 24.814], [2.301, 4.865, 23.338], [4.199, 6.556, 20.736], [6.56, 4.94, 16.717], [0.857, 4.862, 24.86], [3.667, 1.365, 24.812], [8.917, 4.863, 24.811], [1.188, 6.614, 23.049], [0.299, 7.017, 20.254], [8.967, 3.112, 22.852], [6.11, 8.361, 24.858], [8.852, 6.512, 16.576], [6.438, 3.111, 23.049], [9.158, 8.973, 16.552], [4.964, 10.111, 24.439], [9.516, 0.471, 18.096], [7.74, 8.089, 21.157], [6.109, 1.361, 24.861], [9.276, 4.041, 16.528], [1.188, 3.112, 23.051], [1.188, 10.114, 23.05], [7.551, 4.862, 23.334], [5.067, 1.468, 20.957], [2.3, 1.363, 23.338], [8.904, 6.516, 20.7], [9.694, 2.08, 19.199], [7.55, 8.362, 23.335], [3.908, 10.17, 20.705], [2.562, 4.874, 21.258], [2.858, 9.929, 19.076], [3.716, 10.113, 22.854], [4.964, 6.611, 24.438], [6.437, 6.611, 23.047], [3.716, 6.615, 22.854], [7.714, 4.923, 21.182], [8.424, 1.968, 14.543], [0.859, 8.362, 24.862], [8.634, 7.697, 18.78], [2.532, 1.355, 21.214], [8.774, 3.162, 20.61], [7.154, 3.125, 19.212], [10.248, 4.586, 20.728], [0.859, 1.361, 24.862], [4.245, 4.814, 17.778], [6.109, 4.861, 24.86], [5.399, 10.141, 19.199], [0.112, 9.627, 18.924], [5.931, 6.64, 19.38], [0.866, 1.049, 15.045], [9.387, 5.296, 17.455], [6.24, 6.352, 14.655], [4.935, 4.614, 20.455], [1.382, 8.074, 12.753], [8.908, 9.254, 13.677], [8.488, 5.162, 18.67], [7.586, 7.682, 12.87], [2.39, 3.587, 19.016], [7.25, 4.159, 14.458], [0.043, 7.816, 13.394], [1.893, 6.674, 12.266], [4.808, 4.342, 14.945], [0.337, 5.486, 17.82], [5.097, 1.681, 13.023], [7.71, 1.535, 21.214], [1.282, 9.211, 11.689], [0.302, 0.89, 16.433], [6.176, 4.912, 15.268], [9.342, 3.722, 14.486], [6.848, 8.142, 17.244], [3.529, 3.49, 17.958], [0.254, 0.04, 14.03], [0.554, 2.524, 14.536], [8.341, 7.928, 17.28], [2.944, 3.002, 16.642]]}, "structure_after_r2SCAN": {"cell_angstrom": [10.5, 10.5, 30.0], "elements": "O Si O Si O O O O O O Si O Si O O O O Si O Si O O O Si O O Si O O O O Si Si Si O O Si O Si O O O O O O O Si Si Si O Si O Si Si O Si O O O O Si O Si Si O O O O O O Si O O Hf O O Hf Hf Hf Hf O Hf O O Hf O Hf Hf Hf Hf O Hf O O O Hf O O Hf Hf O O O O O O O O O O O Hf Hf O O O O O Hf O Hf Hf O Hf Hf O O O Hf O O O O O O O Hf O O O O O O O O P P O O P Po O O O O O O O O O O O O P Po O P O O P O", "tags": "011100111010010010100100011001100000111000110001110100000111101111111011211212222112122221111221122112222122121211212221211211122221121111121211111111111111111111111111111", "positions_angstrom": [[3.092, 1.121, 7.504], [2.599, 10.126, 10.971], [5.329, 5.624, 9.711], [7.675, 10.174, 10.658], [2.183, 6.984, 5.713], [3.866, 6.94, 7.753], [1.601, 2.22, 9.467], [0.232, 6.386, 10.444], [3.8, 9.098, 11.285], [9.058, 6.115, 8.422], [5.95, 0.262, 13.118], [5.565, 9.463, 7.346], [1.804, 0.98, 8.469], [0.535, 4.433, 8.725], [3.583, 2.873, 5.69], [0.832, 9.074, 6.351], [8.947, 9.817, 11.562], [8.568, 6.41, 6.912], [2.069, 10.206, 9.453], [7.041, 9.083, 7.907], [3.903, 4.361, 7.987], [2.75, 8.409, 13.648], [1.005, 6.893, 8.024], [4.42, 4.039, 6.473], [9.868, 6.897, 6.022], [7.151, 0.09, 14.219], [5.861, 4.519, 10.798], [9.535, 0.22, 5.343], [8.294, 2.97, 7.972], [9.614, 2.87, 10.281], [6.402, 10.258, 11.673], [8.001, 0.454, 5.876], [0.483, 0.132, 6.078], [3.167, 1.306, 5.899], [6.786, 10.088, 5.138], [8.024, 4.979, 6.289], [1.6, 5.718, 11.01], [5.064, 7.356, 12.584], [7.286, 1.266, 15.494], [7.524, 7.674, 7.154], [7.779, 2.079, 5.697], [0.487, 0.898, 7.525], [7.231, 9.075, 9.507], [8.0, 10.374, 19.206], [7.997, 10.326, 7.405], [5.934, 3.531, 6.679], [3.774, 6.914, 6.109], [8.162, 2.64, 9.57], [0.603, 3.366, 9.946], [4.802, 9.794, 13.686], [7.532, 3.424, 6.621], [7.939, 0.93, 16.864], [3.947, 5.738, 8.86], [5.308, 9.598, 5.749], [4.627, 8.132, 5.397], [0.841, 7.464, 6.5], [4.285, 0.281, 5.331], [7.752, 1.121, 9.901], [3.153, 3.029, 13.248], [3.123, 1.092, 11.434], [3.974, 2.361, 12.08], [4.343, 5.45, 5.645], [0.053, 5.966, 8.899], [4.175, 8.628, 12.803], [7.094, 3.672, 10.189], [6.42, 5.309, 12.093], [1.26, 4.149, 11.239], [2.783, 5.874, 9.95], [5.739, 1.696, 15.56], [1.712, 0.873, 5.266], [6.429, 6.622, 13.076], [4.638, 3.44, 11.053], [3.781, 3.176, 22.836], [3.943, 2.382, 15.004], [4.652, 2.623, 18.665], [8.982, 8.422, 24.79], [1.693, 8.584, 19.433], [10.279, 3.171, 24.418], [2.367, 8.424, 23.318], [5.031, 3.172, 24.42], [6.502, 10.172, 23.028], [6.753, 8.644, 19.384], [2.831, 6.798, 19.239], [9.031, 6.671, 22.832], [6.614, 1.334, 19.608], [8.982, 1.424, 24.79], [10.278, 6.671, 24.418], [10.28, 10.171, 24.419], [7.616, 1.422, 23.315], [1.356, 5.359, 19.707], [2.568, 8.558, 21.222], [3.728, 2.996, 20.804], [5.16, 8.45, 20.864], [9.031, 10.17, 22.833], [3.733, 8.424, 24.794], [6.188, 4.827, 18.824], [2.408, 0.953, 14.962], [3.732, 4.928, 24.794], [2.366, 4.925, 23.319], [4.252, 6.666, 20.717], [6.597, 4.929, 16.725], [0.923, 4.922, 24.84], [3.732, 1.425, 24.793], [8.982, 4.923, 24.791], [1.254, 6.674, 23.029], [0.339, 7.09, 20.127], [9.032, 3.172, 22.832], [6.175, 8.421, 24.838], [8.876, 6.416, 16.414], [6.504, 3.171, 23.03], [9.05, 8.789, 15.924], [5.03, 10.171, 24.419], [9.607, 0.595, 18.195], [7.851, 8.127, 21.018], [6.174, 1.421, 24.841], [9.273, 3.973, 16.655], [1.253, 3.172, 23.031], [1.253, 10.174, 23.03], [7.617, 4.922, 23.315], [5.128, 1.526, 20.958], [2.366, 1.423, 23.319], [9.015, 6.542, 20.762], [9.898, 2.158, 19.298], [7.616, 8.422, 23.315], [4.002, 10.218, 20.693], [2.61, 4.95, 21.217], [2.96, 9.977, 19.059], [3.781, 10.173, 22.835], [5.03, 6.671, 24.418], [6.502, 6.671, 23.028], [3.782, 6.675, 22.834], [7.767, 4.969, 21.138], [8.431, 2.044, 14.562], [0.924, 8.422, 24.842], [8.736, 7.918, 18.401], [2.598, 1.421, 21.173], [8.874, 3.215, 20.654], [7.305, 3.167, 19.165], [10.314, 4.685, 20.709], [0.924, 1.421, 24.842], [4.298, 4.874, 17.76], [6.174, 4.921, 24.84], [5.504, 10.204, 19.168], [0.247, 9.65, 18.676], [5.978, 6.725, 19.271], [0.876, 1.085, 15.062], [9.41, 5.333, 17.453], [6.07, 6.328, 14.656], [5.002, 4.709, 20.464], [1.513, 8.07, 12.798], [9.021, 9.2, 13.697], [8.517, 5.344, 18.674], [7.746, 7.528, 13.028], [2.465, 3.63, 18.992], [7.314, 4.28, 14.437], [0.224, 7.827, 13.513], [1.971, 6.668, 12.262], [4.869, 4.212, 14.976], [0.373, 5.51, 17.757], [5.263, 1.718, 12.931], [7.781, 1.606, 21.206], [1.373, 9.214, 11.741], [0.306, 0.939, 16.441], [6.185, 4.898, 15.29], [9.375, 3.762, 14.63], [6.82, 8.135, 16.952], [3.624, 3.541, 17.965], [0.235, 0.095, 14.048], [0.587, 2.564, 14.563], [8.3, 7.905, 16.95], [3.054, 2.962, 16.672]]}, "run_times": ["melt and quench of 2 cells with the learned potential PET-MAD, 64 runs (171 atoms): 2,550 to 6,141 s each on 4 vCPUs (AMD EPYC, Intel Xeon).", "r²SCAN relaxation, 126 runs (171 atoms): 370 to 3,231 s each on 16 vCPUs (AMD EPYC, Intel Xeon).", "HSE06 single point, 4 runs (171 atoms): 713 to 1,000 s each on 16 vCPUs (AMD EPYC)."]}